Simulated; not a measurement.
{"formula": "Sr2InTaO6", "space_group": "P2_1/c", "property": "orbital make-up of the electronic states", "method": {"name": "r²SCAN, with Löwdin's projections of the states", "program": "our DFT code", "known_error": "In our tests on 61 crystals, our DFT code and VASP agreed within 0.05 eV on a centre and 1 point on a share nine times in ten, but another choice of orbitals often changes a share by 10 to 60% of itself, and typically moves a centre by 0.1 eV, or by 0.3 for an early metal's d and 0.7 for a metal's p."}, "notes": ["Our DFT code projects the states on free atoms' orbitals, made orthogonal by Löwdin's method, and our own script averages over energy, so counts and shares are approximate.", "A shell's centre is the mean energy of the middle 80% of its filled states, over all its element's atoms, and its marks are the means around their 10% and 90% points. Its count includes its share of the bonds, so a formally empty shell has one too.", "What a shell has below the lowest energy that is counted, as in the 2s bands of N, O and F, is left out, so its count can be short.", "Energies are from the valence-band top, and states are counted down to −12 eV, or −17 for In 5s. A shell may have gaps between its marks, so its centre is a mean and needn't be a level. Weight in a distant band can pull a mark far out, and the centre too.", "The shares of the highest filled and the lowest empty state are means over any states that are degenerate with them. Those within 0.3 eV can differ, since a flatter band nearby can outweigh that state.", "The rest of the states lies in shells that aren't named, such as most elements' outer s, or in no orbital, as between the atoms. Most metals' empty p shells aren't projected on, so their neighbours' counts and shares take in part of that weight.", "The empty d shell of Sr is projected on for the shares, and not for the counts.", "The d shell of Sr is wide enough to take in part of the neighbours' states, so its weight in the filled states can be too high.", "These states are calculated without spin–orbit coupling, which would split In 5p and Ta 5d.", "The remaining notes are on the crystal's structure and ground state.", "In a wide-gap oxide of Ti, V, Nb, Ta, Mo or W, the gap in r²SCAN is typically 0 to 15% below the measured edge of absorption, by our tests."], "values": {"filled_shells": {"In 5s": {"electrons_per_atom": 0.5, "centre_eV": -5.13, "lower_mark_eV": -5.5, "upper_mark_eV": -3.1}, "In 5p": {"electrons_per_atom": 0.7, "centre_eV": -3.13, "lower_mark_eV": -4.1, "upper_mark_eV": -1.1}, "Ta 5d": {"electrons_per_atom": 2.4, "centre_eV": -3.16, "lower_mark_eV": -4.3, "upper_mark_eV": -2.2}, "O 2p": {"electrons_per_atom": 5.1, "centre_eV": -1.64, "lower_mark_eV": -3.9, "upper_mark_eV": -0.3}}, "shares_within_0.3_eV_of_the_valence_band_top_percent": {"O 2p": 95, "Sr 4d": 2, "the rest": 3}, "shares_within_0.3_eV_of_the_conduction_band_bottom_percent": {"Ta 5d": 54, "In 5s": 17, "O 2p": 15, "Sr 4d": 4, "In 5p": 1, "the rest": 8}, "shares_of_the_highest_filled_state_percent": {"O 2p": 96, "Sr 4d": 2, "the rest": 2}, "shares_of_the_lowest_empty_state_percent": {"Ta 5d": 47, "In 5s": 29, "O 2p": 10, "Sr 4d": 1, "the rest": 13}}, "structure": {"cell": {"a": 5.734, "b": 5.766, "c": 9.934, "beta": 125.18}, "sites": [["Sr", "4e", 0.2554, 0.0295, 0.7496], ["In", "2a", 0, 0, 0], ["Ta", "2d", 0.5, 0, 0.5], ["O", "4e", 0.1918, 0.016, 0.2606], ["O", "4e", 0.2613, 0.7059, 0.0349], ["O", "4e", 0.333, 0.2259, 0.0372]], "relaxed_in": "r²SCAN", "starting_structure": "a measured one from the Crystallography Open Database"}, "ground_state": {"method": "r²SCAN", "program": "our DFT code", "energy_above_hull_meV_per_atom": 0, "magnetic_order": "none"}, "run_times": {"this_property": ["Our DFT code, r²SCAN single point with density of states, 2 runs (20 atoms, 75 k-points, 700-point k-mesh for the density of states): 44 to 64 s each on 16 vCPUs (Intel Xeon).", "Of these, the runs added for the analysis of the shells used 17 vCPU-minutes.", "Of these, the runs added for the analysis of the band edges used 12 vCPU-minutes."]}}